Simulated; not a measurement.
{"formula": "AlF3", "space_group": "R-3c", "property": "point defect", "of": {"defect": "Co on Al's site"}, "method": {"name": "HSE06 supercell at one k-point, with the atoms held where r²SCAN left them after a search in PBEsol, and corrected for its size", "program": "VASP 6.6.1, with our DFT code for the band gap and the permittivities, and pydefect 0.10.1 for the correction", "known_error": "Twelve levels of V to Ni in five semiconductors, none an oxide or halide, lay 0.2 eV too near the valence band on average and up to 0.75."}, "notes": ["Charges from +4 to −2 were calculated, in a supercell of 64 atoms whose images lie 9.8 Å apart. There, at one mean-value k-point, away from Γ, VASP relaxed 35 defect structures with PBEsol, and then, with r²SCAN, the best at each charge that the defect held. A relaxation stops, often at its first step in the second functional, once it is predicted to gain under 4 meV more in the first or 8 meV in the second, and that gain is counted. One that runs out of steps may have up to 50 meV left. The size correction (after Kumagai and Oba) uses a static permittivity of 4.7 to 4.9 by axis.", "An electron that might trap itself beside it wasn't sought.", "The remaining notes are on the crystal's structure and ground state.", "The gap of a halide in r²SCAN is typically 25 to 35% too narrow, by our tests."], "caution": "Some of these results are doubtful; see the notes after them.", "structure": {"cell": {"a": 4.883, "c": 12.482}, "sites": [["Al", "6b", 0, 0, 0], ["F", "18e", 0.4134, 0, 0.25]], "relaxed_in": "r²SCAN", "starting_structure": "a measured one from the Crystallography Open Database"}, "values": {"stable_charges": null, "transition_levels": null}, "ground_state": {"method": "r²SCAN", "program": "our DFT code", "energy_above_hull_meV_per_atom": 0, "magnetic_order": "none"}, "notes_on_the_results": {"notes": ["VASP then ran HSE06 on five of the defect's structures and on the perfect cell, with the atoms held. Those are the states that were stable in r²SCAN or might become so, and the hybrid hasn't tested any other charge. The valence-band top is the perfect cell's highest level, moved by r²SCAN's step from its k-point to the true top, and the gap of 10.5 eV is HSE06's by our DFT code.", "Its levels in HSE06 aren't settled, since not every run finished soundly.", "Counting from the valence-band top, the study from r²SCAN's energies, in the same gap, has (+2/+1) at 0.22 eV; (+1/0) at 1.84 eV; (0/−1) at 5.16 eV. Not all of that study's levels are settled.", "These further numbers aren't settled. By HSE06's own states, at +1, 0, −1 and −2, (+1/0) lies 0.88 eV above the valence-band top, and (0/−1) lies 4.71 eV above the valence-band top."]}, "run_times": {"this_property": ["Our DFT code, r²SCAN single point (8 atoms, 5×5×5 k-mesh): 2 s on 4 vCPUs (AMD EPYC).", "Our DFT code, HSE06 single point with band energies (8 atoms, 4×4×4 k-mesh, bands at 1 k-point): 4 s on 16 vCPUs (AMD EPYC).", "Our DFT code, r²SCAN single point with band energies (8 atoms, 6×6×6 k-mesh, bands at 4 k-points): 2 s on 4 vCPUs (AMD EPYC).", "Our DFT code, r²SCAN DFPT Γ-point phonons, permittivity and Born charges with their ground state (8 atoms, 5×5×5 k-mesh): 19 s on 16 vCPUs (AMD EPYC).", "pydefect, finite-size charge corrections, 42 runs: 2 to 3 s each on 4 vCPUs, summing to 1.7 min.", "Its runs, timed or not, include those on the perfect crystal, and the semilocal search for the defect's structures."]}}